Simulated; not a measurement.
{"formula": "SrNi2Pt3", "space_group": "P6/mmm", "property": "optical response and colour of a metal", "method": {"name": "r²SCAN", "program": "dft", "known_error": "In our tests on 21 metals, its reflectance near 633 nm missed the measured one by 4 percentage points in the median, but by 19 to 28 in copper, TiN and AuAl₂, and in an earlier test by 38 in VN."}, "notes": ["The spectrum is that of independent particles, without local fields or spin–orbit coupling. The free electrons' damping isn't calculated, but taken as 0.1 eV. The transitions between bands are smeared by 0.1 eV, and their lifetimes, which would smooth peaks and dips, are left out.", "A reflectance is a flat surface's at normal incidence, and the colour is that of its mirror reflection in daylight. They and ε are means over polarisations. The film is free-standing and has that mean ε, and the sunlight is AM1.5G. The sphere is far smaller than the wavelength, and a value for a range is a mean over photon energy.", "These are the figures of the magnetic order that is given, and can change much with that order. The plasma energy and colour can be far off if the moments are false.", "The lowest plasmon is taken as the first energy at which ε₁ rises through zero with an ε₂ under 2, or under 5 if that zero is sharp."], "caution": "The crystal's structure or ground state is in some doubt; see the notes after the results.", "structure": {"cell": {"a": 5.394, "c": 4.026}, "sites": [["Sr", "1a", 0, 0, 0], ["Ni", "2c", "1/3", "2/3", 0], ["Pt", "3g", 0.5, 0, 0.5]], "relaxed_in": "r²SCAN", "starting_structure": "a calculated one from the Alexandria database"}, "values": {"unscreened_plasma_energy_of_free_electrons_eV": 3.66, "least_unscreened_plasma_energy_over_polarisations_eV": 3.05, "polarisation_of_plasmon_and_onset": "across c", "lowest_plasmon_eV": null, "interband_onset_eV": null, "reflectance_percent": {"450 nm": 60, "550 nm": 67, "633 nm": 67, "650 nm": 66}, "permittivity_at_633_nm": {"ε1": -11, "ε2": 26}, "interband_ε2": {"0.5 eV": 91, "0.75 eV": 61, "1 eV": 47, "1.25 eV": 40, "1.5 eV": 31, "2 eV": 25, "3 eV": 9.5, "5 eV": 5.4}, "plasmonic_quality_−ε1/ε2_at_633_nm": 0.43, "colour_CIELAB": {"L*": 85, "a*": -2, "b*": 5, "C*": 6}, "sunlight_absorbed_by_an_opaque_piece_percent": 33, "daylight_through_a_10_nm_film_percent": 21, "width_of_hyperbolic_range_eV": 0.0, "absorption_of_a_small_sphere_in_water_um2_per_um3": {"400 to 700 nm": 17, "700 to 1350 nm": 4.0}, "mean_interband_ε2_from_800_to_2500_nm": 51}, "ground_state": {"method": "r²SCAN", "program": "dft", "energy_above_hull_meV_per_atom": 23, "magnetic_order": "antiferromagnetic"}, "notes_on_the_results": {"notes": ["The free electrons' plasma energy is 3.66 eV (3.9 across c and 3.0 along c). The plasmon is given for light polarised across c, where the crystal conducts best. That polarisation's ε₁ first rises through zero at 6.56 eV, but with an ε₂ of 2.9 that is too damped to count as a plasmon. With such a loss a zero counts only if its width is under a fifth of its energy, and this one's width is 2.32 eV. That polarisation has no plasmon up to 24 eV.", "For light polarised across c, the ε₂ of the transitions between bands is already over 1 at 0.3 eV, the lowest energy that is looked at, so no onset is given.", "The absorption of a small sphere of it in water has no strong, clear peak between 0.5 and 5 eV, but rises to 94 μm² per μm³ by 5 eV. The sphere's plasmon needs ε₁ near −3.5 and a small ε₂.", "From 7.00 eV to 7.21 eV, ε₁ is negative for one polarisation and positive for another, and that is the widest of several such stretches. But to count as hyperbolic it has to be larger in size than ε₂ in both, and no such range is 0.05 eV wide. Within that stretch it comes nearest at 7.08 eV, where ε is 0.84 + 3.1i across c and −0.22 + 3.2i along c.", "The remaining notes are on the crystal's structure and ground state.", "Only some starts reach its moments, and DFT often gives such a metal moments that the real one lacks, so this one's may not be real."]}, "run_times": {"this_property": ["r²SCAN single point with independent-particle optics (12 atoms, 486 k-points, 223 bands, k·p interpolation between the k-points, spin-polarised): 1.9 min on 16 vCPUs (AMD EPYC)."]}}